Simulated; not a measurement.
{"material": "amorphous Fe₅₆Ni₂₇B₁₇", "nominal_atomic_percent": {"B": 17.0, "Fe": 56.0, "Ni": 27.0}, "how_its_cells_were_made": "The learned potential PET-OMat-S 1.0 cooled 4 melts of about 100 atoms (starting temperature 2600 to 2900 K) at 71 to 80 K/ps, with its pressure corrected to DFT's, to 45% of their starting temperature, and then to 300 K in a few ps. VASP, in r²SCAN at one k-point, with collinear spin from a ferromagnetic start, then relaxed each glass's atoms and volume at 0 K. So fast a quench leaves more disorder than a real glass has, and the composition may really crystallise or unmix.", "cell": "Number 4 of 4. One cell's values scatter about the glass's.", "atoms_in_the_cell": {"B": 18, "Fe": 58, "Ni": 28}, "structure": {"method": "A learned potential's quench, relaxed in r²SCAN by VASP.", "cubic_cell_side_angstrom": 10.299, "positions_angstrom": {"B": [[6.41, 6.81, 9.14], [3.09, 2.22, 3.96], [8.96, 5.1, 10.03], [10.15, 7.16, 7.57], [6.4, 0.29, 7.44], [3.19, 9.4, 8.62], [5.01, 5.62, 8.87], [1.37, 9.07, 4.24], [8.1, 3.86, 4.2], [6.53, 7.13, 1.92], [7.62, 4.36, 7.51], [7.89, 0.09, 4.1], [9.07, 7.31, 3.73], [4.67, 1.74, 0.04], [6.25, 2.93, 0.57], [8.94, 2.22, 1.82], [2.28, 0.77, 1.82], [1.47, 5.66, 0.79]], "Fe": [[0.86, 1.98, 9.37], [3.71, 3.33, 5.84], [9.5, 3.74, 8.49], [9.79, 5.95, 1.64], [7.28, 8.42, 3.4], [9.41, 3.0, 5.8], [4.56, 7.93, 5.89], [8.34, 0.16, 1.84], [1.25, 2.99, 4.65], [8.56, 7.43, 6.0], [3.01, 6.75, 1.95], [3.92, 9.82, 4.2], [7.74, 5.75, 3.1], [5.99, 4.24, 4.45], [3.37, 4.84, 7.69], [3.54, 2.14, 8.25], [6.87, 4.42, 9.43], [8.1, 4.06, 1.23], [5.82, 4.7, 1.83], [4.62, 2.6, 2.04], [3.61, 4.38, 3.6], [4.54, 7.66, 8.4], [2.78, 7.23, 4.36], [10.09, 10.06, 9.85], [5.06, 10.12, 9.27], [9.89, 5.49, 4.43], [8.35, 6.14, 8.2], [6.18, 9.66, 5.33], [0.36, 9.65, 2.13], [0.22, 3.85, 0.68], [7.61, 2.35, 7.37], [8.82, 8.11, 1.6], [9.9, 9.21, 7.38], [7.81, 0.0, 8.97], [0.33, 6.04, 9.33], [7.07, 2.47, 2.62], [1.95, 2.88, 2.42], [0.38, 1.49, 1.36], [5.05, 6.54, 3.39], [0.45, 0.71, 5.73], [8.41, 2.07, 10.07], [9.71, 3.62, 3.05], [2.12, 10.23, 10.24], [2.89, 6.3, 9.61], [4.31, 9.96, 7.03], [1.95, 5.14, 5.46], [6.79, 8.47, 7.66], [6.19, 6.09, 7.2], [6.6, 8.64, 0.14], [4.54, 3.86, 9.84], [1.39, 2.94, 7.09], [9.66, 1.31, 7.8], [3.64, 8.47, 0.21], [7.28, 2.02, 4.93], [5.08, 6.49, 0.51], [1.87, 4.12, 9.31], [6.03, 1.97, 8.9], [1.48, 8.2, 8.57]], "Ni": [[1.68, 0.71, 3.68], [0.68, 7.49, 3.15], [1.73, 0.34, 7.82], [2.24, 9.14, 6.03], [2.89, 1.21, 5.78], [5.39, 1.67, 6.48], [2.58, 9.02, 2.41], [3.12, 4.56, 1.18], [6.39, 0.85, 0.75], [2.79, 2.21, 0.39], [4.15, 0.28, 1.43], [5.06, 8.52, 2.16], [0.08, 5.28, 6.86], [9.08, 8.01, 9.45], [8.21, 0.1, 6.23], [9.46, 1.32, 3.71], [1.06, 7.77, 0.66], [4.39, 5.62, 5.63], [7.6, 6.38, 0.42], [4.95, 1.87, 4.24], [9.53, 9.18, 4.38], [6.11, 0.2, 3.04], [5.59, 3.86, 7.33], [7.94, 5.06, 5.77], [6.51, 6.94, 5.1], [2.59, 6.9, 6.96], [1.42, 5.15, 2.89], [0.62, 7.47, 5.63]]}}, "density": {"method": "The volume that VASP's r²SCAN gave after the learned potential's quench.", "known_error": "Against 31 measured amorphous metals it was 3% high on average, and its root-mean-square error in a change was 9%.", "g_per_cm3": 7.72}}